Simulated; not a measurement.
{"step": "Al(acac)(CH3)2* → Al(CH3)2* + acac*", "abbreviations": {"acac": "acetylacetonate, C5H7O2"}, "face": "RhAl(110)", "about": "Part of a network of reactions for the thermal atomic layer deposition of RhAl on itself. The slab was cut from the crystal at rev-vdW-DF2's lattice (a = 2.990 Å), and is 6.4 Å thick, with its lowest 50% of atoms held and Al and Rh outermost. In rev-vdW-DF2 it had the lowest surface energy of 8 endings of 5 low-index faces that aren't polar, each in its smallest cell, at chemical potentials midway between those of the film's equilibria with its two neighbouring solids. In rev-vdW-DF2's tests of this slab with Cl, CO and an adatom, a finer k-mesh than the energies' moved an energy of adsorption by up to 0.04 eV (2.3%), a wider cell (where the site was the same) by 0.009 eV (0.5%), and more held layers by 0.06 eV (3.7%), where the percentages are of those energies' mean size.", "method": "Plane-wave PAW DFT in our DFT code. rev-vdW-DF2 made the structures and vibrations, from starts that learned potentials proposed, and r²SCAN+rVV10, optB88-vdW and RPBE are single points on those structures. optB88-vdW is close kin to rev-vdW-DF2, so their agreement shows little, and RPBE has no dispersion, so it binds large fragments too weakly. A star marks what is adsorbed. Each fragment is alone in its cell on a clean face, where a film that grows is crowded and rough. Energies are electronic, with no zero-point energy unless they say so. The slab is Al56Rh56, with its lowest 56 atoms held, in a cell of 1.77 nm² by 25 Å, with a dipole correction. Its k-mesh is 2×2 shifted for structures and 2×2 shifted for energies, which are extrapolated from a Gaussian smearing of 0.2 eV. Each energy had a search for lower electronic states. rev-vdW-DF2's also tested for a magnet, and the other methods have spin only where it found one. Wavenumbers are with the slab held still, so by the reduced mass the stretch of a bond to one of its atoms is too low, by up to about half where that atom is much the lighter. Reactants and products are each at their lowest found, and apart, from runs that aren't among those timed here. Free molecules and solids were relaxed in rev-vdW-DF2 too, in cells and meshes of their own, and each method has one cutoff for them and the slab. Atoms count as bonded within 1.22 times the sum of their covalent radii plus 0.1 Å, and hollows of different stacking aren't told apart.", "search": "The learned potential PET-MAD began 64 scans, and refined the lowest. Another learned potential climbed from 32 copies of the lowest tops. DFT tried 2 of the lowest paths, and a lower one may exist. Moves between sites and conformers are taken to be faster than the step. One calculator jumped between all these structures, which is the likely cause of any warning on its trajectory's energy.", "known_errors": ["Against 15 barriers of small molecules on Ru, Rh, Ir and NiAl, derived from measurements (three are those of functionals that match molecular beams, one of them RPBE), the mean absolute error was 0.41 eV (46% of the mean size) in rev-vdW-DF2, 0.50 (55%) in r²SCAN+rVV10, 0.35 (39%) in optB88-vdW and 0.16 (18%) in RPBE. On average rev-vdW-DF2 put the 7 from the gas 0.56 eV (77%) too low, the 5 splittings on the surface 0.29 eV (31%) too low and the 3 recombinations 0.28 eV (22%) too high. In rev-vdW-DF2, 29 differences between them of over 0.2 eV (0.87 on average) were 58% off, and 86% had the right sign. So rev-vdW-DF2 missed our pass mark (0.2 eV and 25%, with differences under 50% off and 85% right in sign). RPBE met it. Trends between faces are barely tested. No measured case had a halogen, a precursor or a large ligand, or was on Mo or a silicide.", "In all 26 whole reactions that were checked against tabulated enthalpies (of metal halides, carbonyls and RuO₄), all four methods put the way from the gaseous precursor to the film too far uphill, by a mean 1.6 to 1.9 eV a molecule (47% to 57% of the mean size). Their spread doesn't show this error, and how it's shared among the steps is unknown.", "A random 162 steps were searched again on PET-MAD alone, about three times as hard and from another seed. In rev-vdW-DF2 its top was over 0.1 eV lower (about 14% of a typical barrier) in 24, and that much higher in 11. Only 10 of the lower ones were converged saddles that lead to the products, and those were at most 0.5 eV lower.", "As a test of the program alone, VASP made r²SCAN+rVV10 single points on the same structures for 1099 steps of smaller fragments without spin. Its barriers differed from our DFT code's by a mean 0.004 eV (0.6% of their mean size), and by at most 0.03."], "outcome": "On the lowest proposed path DFT couldn't converge this step's saddle, so the barrier is only an estimate, which may be too high or too low. The top is no stationary point: DFT relaxed it with its reacting coordinates held where PET-MAD's path was highest, and with springs on any other bond within the adsorbate that was about to part. ", "reaction_energy_eV": {"rev-vdW-DF2": 0.73, "r²SCAN+rVV10": 0.78, "optB88-vdW": 0.88, "RPBE": 0.42, "range": "0.46 eV, 65% of their mean size (0.15 eV without RPBE)", "signs": "agree"}, "in_rev-vdW-DF2": {"apart": {"Al(acac)(CH3)2*": "C to 1 Rh (×2); O to 1 Al (×2); C to 1 Al and 1 Rh", "Al(CH3)2*": "Al to 2 Al and 2 Rh; C to 1 Rh", "acac*": "O to 1 Al; C to 1 Rh (×2); O to 1 Al and 1 Rh"}, "at_the_top": {"bonds_to_the_slab_Å": {"Al1–Rh(s)": [2.47], "Al1–Al(s)": [3.14], "C14–Rh(s)": [2.29], "O15–Al(s)": [1.95], "O15–Rh(s)": [2.22], "C16–Rh(s)": [2.35], "O23–Al(s)": [1.97]}, "own_bonds_Å": {"Al1–C2": 1.99, "Al1–C6": 1.98, "C10–C14": 1.51, "C14–O15": 1.36, "C14–C16": 1.46, "C16–C18": 1.42, "C18–C19": 1.49, "C18–O23": 1.3}, "bader_charge_e": -0.56, "bader_charges_e": {"Al1": 2.1, "C2": -0.71, "C6": -0.7, "C10": 0.02, "C14": 0.51, "O15": -1.21, "C16": -0.12, "C18": 0.68, "C19": 0.0, "O23": -1.28}, "work_function_eV": {"clean": 5.02, "with_it": 4.46}, "d_band_centre_of_the_bonded_atoms_when_clean_eV": -1.62, "largest_move_of_a_slab_atom_Å": 0.46, "wavenumbers_cm-1": "52i 12i 57 65 66 81 102 116 133 143 154 158 162 192 213 219 222 240 264 328 383 431 491 507 546 566 570 577 622 638 653 707 830 856 904 966 989 992 999 1119 1160 1167 1218 1228 1337 1347 1349 1380 1385 1395 1398 1404 1408 1415 1427 1439 2827 2903 2911 2921 2974 2976 2977 2980 2991 3007 3030 3047 3085"}}, "notes": ["Whatever has over nine atoms other than H is in a wider cell than the rest. Each energy is taken against its own cell's clean slab.", "In RPBE the reactant lies above the free molecule at this structure, so that method's rates here mean little.", "No barrier was sought between the gas and its adsorbed state."], "run_times": ["a search for a fragment's poses with the learned potential PET-MAD (135 atoms): 1,723 s on 16 vCPUs (Intel Xeon).", "a search for a step's saddles with the learned potential PET-MAD (135 atoms): 5,322 s on 16 vCPUs (AMD EPYC).", "rev-vdW-DF2 search for a saddle and its ends in our DFT code, with the learned potential PET-MAD choosing the steps (135 atoms): 31,842 s on 16 vCPUs (Intel Xeon).", "rev-vdW-DF2 relaxation of a slab in our DFT code (112 atoms): 67 s on 16 vCPUs (AMD EPYC).", "rev-vdW-DF2 single point on a slab in our DFT code, with a search for lower electronic states, 3 runs (112 to 135 atoms): 44 to 496 s each on 16 vCPUs (AMD EPYC).", "r²SCAN+rVV10 single point on a slab in our DFT code, with a search for lower electronic states, 2 runs (112 to 135 atoms): 207 to 564 s each on 16 vCPUs (AMD EPYC, Intel Xeon).", "optB88-vdW single point on a slab in our DFT code, with a search for lower electronic states, 2 runs (112 to 135 atoms): 58 to 81 s each on 16 vCPUs (AMD EPYC, Intel Xeon).", "RPBE single point on a slab in our DFT code, with a search for lower electronic states, 2 runs (112 to 135 atoms): 45 to 57 s each on 16 vCPUs (AMD EPYC).", "searches for saddles and their ends with a learned potential, and not DFT (135 atoms): 30 s on one shared H100.", "rev-vdW-DF2 force constants of an adsorbate by finite differences in our DFT code, 4 runs (135 atoms): 956 to 2,487 s each on 16 vCPUs (AMD EPYC, Intel Xeon)."]}